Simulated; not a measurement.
{"formula": "Ta5W4Cu", "space_group": "P4/mmm", "property": "optical response and colour of a metal", "method": {"name": "r²SCAN", "program": "dft", "known_error": "In our tests on 21 metals, its reflectance near 633 nm missed the measured one by 4 percentage points in the median, but by 19 to 28 in copper, TiN and AuAl₂, and in an earlier test by 38 in VN."}, "notes": ["The spectrum is that of independent particles, without local fields or spin–orbit coupling. The free electrons' damping isn't calculated, but taken as 0.1 eV. The transitions between bands are smeared by 0.1 eV, and their lifetimes, which would smooth peaks and dips, are left out.", "A reflectance is a flat surface's at normal incidence, and the colour is that of its mirror reflection in daylight. They and ε are means over polarisations. The film is free-standing and has that mean ε, and the sunlight is AM1.5G. The sphere is far smaller than the wavelength, and a value for a range is a mean over photon energy.", "The lowest plasmon is taken as the first energy at which ε₁ rises through zero with an ε₂ under 2, or under 5 if that zero is sharp. The strongest peak of energy loss can lie far higher. Over 8 eV ε₁ often grazes zero, so the plasmon can be many eV wide, and another zero could have counted. Its energy hasn't been tested against measurement."], "values": {"unscreened_plasma_energy_of_free_electrons_eV": 5.04, "least_unscreened_plasma_energy_over_polarisations_eV": 3.83, "polarisation_of_plasmon_and_onset": "across c", "lowest_plasmon_eV": 23.19, "interband_onset_eV": null, "reflectance_percent": {"450 nm": 51, "550 nm": 52, "633 nm": 55, "650 nm": 57}, "permittivity_at_633_nm": {"ε1": -1.9, "ε2": 20}, "interband_ε2": {"0.5 eV": 91, "0.75 eV": 56, "1 eV": 42, "1.25 eV": 39, "1.5 eV": 22, "2 eV": 20, "3 eV": 17, "5 eV": 18}, "plasmonic_quality_−ε1/ε2_at_633_nm": 0.09, "colour_CIELAB": {"L*": 77, "a*": 3, "b*": 2, "C*": 3}, "sunlight_absorbed_by_an_opaque_piece_percent": 37, "daylight_through_a_10_nm_film_percent": 24, "width_of_hyperbolic_range_eV": 0.0, "absorption_of_a_small_sphere_in_water_um2_per_um3": {"400 to 700 nm": 13, "700 to 1350 nm": 4.6}, "mean_interband_ε2_from_800_to_2500_nm": 46}, "structure": {"cell": {"a": 3.236, "c": 15.735}, "sites": [["Ta", "1a", 0, 0, 0], ["Ta", "2g", 0, 0, 0.2052], ["Ta", "2g", 0, 0, 0.4053], ["W", "2h", 0.5, 0.5, 0.1019], ["W", "2h", 0.5, 0.5, 0.3078], ["Cu", "1d", 0.5, 0.5, 0.5]], "relaxed_in": "r²SCAN", "starting_structure": "a calculated one from the Alexandria database"}, "ground_state": {"method": "r²SCAN", "program": "dft", "energy_above_hull_meV_per_atom": 51, "magnetic_order": "none"}, "notes_on_the_results": {"notes": ["The free electrons' plasma energy is 5.04 eV (5.5 across c and 3.8 along c). The plasmon is given for light polarised across c, where the crystal conducts best. That polarisation's ε₁ first rises through zero at 2.18 eV, but with an ε₂ of 19 that is too damped to count as a plasmon. The lowest zero that is sharp, or has little loss, is the plasmon at 23.19 eV.", "Up to 8 eV, the mean ε₂ of the transitions between bands has a local peak of 19 at 5.2 eV. For light polarised across c, the ε₂ of the transitions between bands is already over 1 at 0.3 eV, the lowest energy that is looked at, so no onset is given. A clear window, in which it stays under 1 just above the plasmon, is looked for only where the plasmon lies under 5 eV.", "The absorption of a small sphere of it in water has no strong, clear peak between 0.5 and 5 eV, but rises to 28 μm² per μm³ by 5 eV. The sphere's plasmon needs ε₁ near −3.5 and a small ε₂.", "From 2.18 eV to 2.23 eV, ε₁ is negative for one polarisation and positive for another. But to count as hyperbolic it has to be larger in size than ε₂ in both, and no such range is 0.05 eV wide. Within that stretch it comes nearest at 2.21 eV, where ε is 0.28 + 19i across c and −0.32 + 18i along c."]}, "run_times": {"this_property": ["r²SCAN single point with independent-particle optics (10 atoms, 507 k-points, 167 bands, k·p interpolation between the k-points): 2.2 min on 4 vCPUs (AMD EPYC)."]}}